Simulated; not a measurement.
{"formula": "CoPd5Pt6", "space_group": "Immm", "property": "orbital make-up of the electronic states", "method": {"name": "r²SCAN, with Löwdin's projections of the states", "program": "our DFT code", "known_error": "In our tests on 61 crystals, our DFT code and VASP agreed within 0.05 eV on a centre and 1 point on a share nine times in ten, but another choice of orbitals often changes a share by 10 to 60% of itself, and typically moves a centre by 0.1 eV, or by 0.3 for an early metal's d and 0.7 for a metal's p."}, "notes": ["Our DFT code projects the states on free atoms' orbitals, made orthogonal by Löwdin's method, and our own script averages over energy, so counts and shares are approximate.", "A shell's centre is the mean energy of the middle 80% of its filled states, over all its element's atoms, and its marks are the means around their 10% and 90% points. Its count includes its share of the bonds, so a formally empty shell has one too.", "Energies are from the Fermi level, and states are counted down to −12 eV. A shell may have gaps between its marks, so its centre is a mean and needn't be a level. Weight in a distant band can pull a mark far out, and the centre too.", "Densities of states are of both spins, and are converged to about 5%, except beside narrow peaks and in dips. Those at the Fermi level are averaged over about 0.1 eV, so beside a steep edge they take in its tail.", "The rest of the states lies in shells that aren't named, such as most elements' outer s, or in no orbital, as between the atoms. Most metals' empty p shells aren't projected on, so their neighbours' counts and shares take in part of that weight.", "These states are calculated without spin–orbit coupling, which would split Pt 5d.", "The remaining notes are on the crystal's structure and ground state.", "r²SCAN puts the magnetic metals Cr, Fe and Co too low in energy beside many of their compounds, so one that has been made can seem unstable, most of all where that element is among its competing phases.", "r²SCAN can give a metal moments that are too large, or that the real one lacks, and can choose the wrong order."], "structure": {"cell": {"a": 3.877, "b": 7.868, "c": 11.69}, "sites": [["Co", "2a", 0, 0, 0], ["Pd", "2d", 0.5, 0, 0.5], ["Pd", "4i", 0, 0, 0.3354], ["Pd", "4j", 0.5, 0, 0.1636], ["Pt", "4h", 0, 0.2577, 0.5], ["Pt", "8l", 0, 0.2467, 0.1652]], "relaxed_in": "r²SCAN", "starting_structure": "a calculated one from the Alexandria database"}, "values": {"filled_shells": {"Co 3d": {"electrons_per_atom": 7.5, "centre_eV": -2.8, "lower_mark_eV": -5.1, "upper_mark_eV": -0.6}, "Pd 4d": {"electrons_per_atom": 9.2, "centre_eV": -2.89, "lower_mark_eV": -5.4, "upper_mark_eV": -0.7}, "Pt 5d": {"electrons_per_atom": 9.0, "centre_eV": -3.2, "lower_mark_eV": -5.6, "upper_mark_eV": -0.7}}, "states_at_the_fermi_level_per_eV_per_atom": 1.15, "mean_states_per_eV_per_atom_in_ranges_from_the_fermi_level": {"−1.5 to 0 eV": 1.45, "−0.3 to 0 eV": 1.38, "0 to 0.3 eV": 0.98, "0 to 1.5 eV": 0.6}, "shares_at_the_fermi_level_percent": {"Pt 5d": 49, "Pd 4d": 38, "Co 3d": 6, "the rest": 6}, "states_at_the_fermi_level_per_eV_per_atom_of_its_element": {"Co 3d": 0.82, "Pd 4d": 1.05, "Pt 5d": 1.14}}, "ground_state": {"method": "r²SCAN", "program": "our DFT code", "energy_above_hull_meV_per_atom": 9, "magnetic_order": "ferromagnetic"}, "notes_on_the_results": {"notes": ["Within 1.5 eV of the Fermi level the density of states, per eV and atom and averaged over about 0.1 eV, is highest (1.51) at −0.35 eV. Within 1.5 eV of the Fermi level it is lowest (0.28) at the upper end of that range."]}, "run_times": {"this_property": ["Our DFT code, r²SCAN single point with density of states (12 atoms, 10×10×10 k-mesh, 19×19×19 k-mesh for the density of states, spin-polarised): 3.5 min on 16 vCPUs (AMD EPYC)."]}}